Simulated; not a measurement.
{"formula": "Nb4FeSi", "space_group": "I422", "property": "electric field gradients and quadrupole couplings", "method": {"name": "r²SCAN", "program": "dft", "known_error": "In our tests on 74 crystals, none a known magnet or with a U, 83 quadrupole couplings lay typically 10% from the measured ones, but small ones can be far off, and in four salts with nearly degenerate d orbitals Fe's Mössbauer splittings were mostly 1.6 to 3 times too large."}, "notes": ["The gradients are for atoms at rest. Vzz is the tensor's principal value of largest size. A coupling is the size of eQVzz/h, for the isotope's tabulated quadrupole moment Q (Stone, IAEA, INDC(NDS)-0833, 2021).", "The remaining notes are on the crystal's structure and ground state.", "r²SCAN puts the magnetic metals Cr, Fe and Co too low in energy beside many of their compounds, so one that has been made can seem unstable, most of all where that element is among its competing phases.", "r²SCAN can give a metal moments that are too large, or that the real one lacks, and can choose the wrong order."], "caution": "Some of these results are doubtful; see the notes after them.", "values": {"sites": {"Nb": {"Vzz_1e21_V_per_m2": 4.55, "asymmetry": 0.83, "Vzz_axis": "at right angles to c (towards a neighbouring Nb)", "isotope": "93Nb", "quadrupole_coupling_size_MHz": 35.2, "highest_NQR_line_MHz": 5.53}, "Fe": {"Vzz_1e21_V_per_m2": -1.08, "asymmetry": 0.58}, "Si": {"Vzz_1e21_V_per_m2": 1.02, "asymmetry": 0.0}}}, "structure": {"cell": {"a": 6.18, "c": 5.079}, "sites": [["Nb", "8j", 0.3386, 0.8386, 0.25], ["Fe", "2a", 0, 0, 0], ["Si", "2b", 0, 0, 0.5]], "relaxed_in": "r²SCAN", "starting_structure": "a calculated one from the Alexandria database"}, "ground_state": {"method": "r²SCAN", "program": "dft", "energy_above_hull_meV_per_atom": 18, "magnetic_order": "antiferromagnetic"}, "notes_on_the_results": {"notes": ["By Löwdin's projections, Nb's d orbitals hold 4.34 electrons, and dxy + dx²−y² − (dxz + dyz)/2 − dz² is −0.04, with z along the axis of Vzz. These counts move charge from anions to cations, so they compare only between sites with like neighbours, and to about 0.03 electron. A positive imbalance makes Vzz more positive, but uneven p orbitals, which aren't counted, often outweigh it.", "At Fe and Si, a coarser mesh of k-points may change the gradient by up to a quarter, or by 0.04 × 10²¹ V/m² where it is small.", "The gradients are those of the magnetic state, whose order, uneven filling of the orbitals or slight distortion can give a site a gradient or an asymmetry that the structure's symmetry forbids. Where it makes a site's atoms differ, the largest is given. Vzz runs from +4.35 to +4.55 at Nb. An NQR line leaves out the hyperfine field of that order, which would split it.", "Where the asymmetry is near 1, Vzz's sign and axis say little."]}, "run_times": {"this_property": ["r²SCAN single point with electric field gradients, 2 runs (24 atoms, spin-polarised): 82 s (256 k-points) and 3.2 min (8×8×8 k-mesh) on 16 vCPUs (AMD EPYC).", "r²SCAN single point (24 atoms, 256 k-points, spin-polarised): 97 s on 16 vCPUs (AMD EPYC).", "Together these used 98 vCPU-minutes."]}}